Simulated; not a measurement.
{"formula": "CsLiNpCl6", "space_group": "P-31c", "property": "effective masses", "method": {"name": "r²SCAN+rVV10 without spin–orbit coupling or phonons, as the bare bands' conductivity masses, averaged over each edge's carriers at 300 K", "program": "The DFT code and BoltzTraP2 26.3.1"}, "notes": ["A carrier's mass is the harmonic mean over directions.", "The distance to the next band is the least at one k-point, among the states within 0.1 eV of the edge.", "A density-of-states mass is that of one band with both spins which would hold as many carriers.", "Spin–orbit coupling splits a degenerate valence top, and can make the holes' density-of-states mass lighter.", "The moments are held in their order, which a real crystal may have lost at 300 K. Another order, even of nearly the same energy, can halve or double a heavy mass.", "Values are capped at 50 mₑ. A heavier mass is only rough, and the interpolation's noise can make it far too light.", "In reality an actinide's 5f bands are much changed by spin–orbit coupling and by correlation, which are left out, so the figures for any edge that is made of them are only a rough guide.", "The remaining notes are on the crystal's structure and ground state.", "A partly filled 5f shell has several states in r²SCAN, and a calculation can end in one that is up to 0.1 eV per atom above the lowest, with another gap and another ranking of the magnetic orders.", "The ground state's moments on neptunium are the spins alone, without the orbital moments that spin–orbit coupling brings. The real moments on neptunium, and their order, may be quite different, or they may vanish.", "r²SCAN puts the filled 5f levels of neptunium too high and the empty ones too low, so the real gap may be much wider than r²SCAN's, as it was by 1.5 to 2 eV in our tests of three dioxides.", "With spin–orbit coupling a gap in r²SCAN+rVV10 is usually too narrow, so it needn't be nearer the real one than the gap without.", "r²SCAN+rVV10 can choose the wrong magnetic order, or give one to a crystal that really has none."], "caution": "Some of these results are doubtful; see the notes after them.", "structure": {"cell": {"a": 6.663, "c": 15.593}, "sites": [["Cs", "2b", 0, 0, 0], ["Li", "2c", "1/3", "2/3", 0.25], ["Np", "2d", "2/3", "1/3", 0.25], ["Cl", "12i", -0.0044, 0.3634, 0.6546]], "relaxed_in": "r²SCAN+rVV10", "starting_structure": "a calculated one from the Alexandria database"}, "values": {"electron_mass_mₑ": "over 50", "electron_masses_by_direction_mₑ": {"in the ab plane": 44, "along c": "over 50"}, "electron_density_of_states_mass_mₑ": 19, "effective_density_of_conduction_states_at_300_K_per_cm3": 2.2e+21, "conduction_bottom_at": "M", "distance_to_the_next_conduction_band_of_its_spin_eV": 0.0, "distance_to_the_conduction_bottom_of_the_other_spin_eV": 0.48, "hole_mass_mₑ": "over 50", "hole_masses_by_direction_mₑ": {"in the ab plane": "over 50", "along c": "over 50"}, "hole_density_of_states_mass_mₑ": 26, "effective_density_of_valence_states_at_300_K_per_cm3": 3.4e+21, "valence_top_at": "Γ", "distance_to_the_next_valence_band_of_its_spin_eV": 0.0, "distance_to_the_valence_top_of_the_other_spin_eV": 1.15}, "ground_state": {"method": "r²SCAN+rVV10", "program": "dft", "energy_above_hull_meV_per_atom": 37, "magnetic_order": "ferromagnetic", "kind_of_order_is_decided_in_this_method": false}, "notes_on_the_results": {"notes": ["Electrons, whose edge lies at M: 43.5 mₑ in the ab plane and 180 along c, with a harmonic mean of 58. Their density-of-states mass, that of one band with both spins which would hold as many carriers as all their valleys do, is 19.5 mₑ. At the edge's own wavevector, the next band of its spin lies 0.01 eV higher. Among the states within 0.1 eV of the edge, that vertical distance falls to zero. The other spin's edge lies about 0.48 eV higher.", "Holes, whose edge lies at Γ: 110 mₑ in the ab plane and 190 along c, with a harmonic mean of 130. Their density-of-states mass, that of one band with both spins which would hold as many carriers as all their valleys do, is 26.3 mₑ. Two bands of one spin meet at the edge, to within 5 meV. The other spin's edge lies about 1.15 eV lower.", "The gap of these bands, 1.89 eV, is well under HSE06's, 3.75, so their edges may be other states than the real ones, or have other shapes.", "The interpolation failed our checks on a uniform k-mesh of 96 points, so these masses are from one of 324, with any finer points near the band edges.", "A check of the slopes at some points suggests that the interpolation makes the holes about 11% too heavy.", "The remaining notes are on the crystal's structure and ground state.", "The magnetic order is undecided, since the lowest states are too close to rank with confidence."], "on_the_method": {"known_error": "We have no test on magnets or on bands as narrow as its electrons' and holes', whose masses depend strongly on the functional, and whose real carriers often hop as small polarons."}}, "run_times": {"this_property": ["r²SCAN+rVV10 single point with band energies, 8 runs (18 atoms, 75 k-points, spin-polarised): from 47 s (bands at 18 k-points) to 4.0 min (bands at 320 k-points) on 16 vCPUs (Intel Xeon), summing to 19 min.", "BoltzTraP2, band interpolation and Boltzmann transport, 2 runs (18 atoms, 16 bands): 3 s (85 irreducible k-points) and 4 s (18 irreducible k-points) on 4 vCPUs (AMD EPYC).", "Together these used 5.1 vCPU-hours."]}}